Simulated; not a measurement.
{"formula": "CaAg2Se2", "space_group": "P-3m1", "property": "band gap under pressure", "method": {"name": "r²SCAN, from cells of slightly less and more volume with the shape and atoms relaxed, at 0 K", "program": "dft", "known_error": "In our tests of r²SCAN on nine mostly stiff crystals without moments, the gap's dE/d ln V was on average 1.0 eV from the measured one and its dE/dP 7 meV per GPa, though a soft crystal's error per GPa can be many times that."}, "notes": ["The remaining notes are on the crystal's structure and ground state.", "r²SCAN puts Cu's and Ag's filled d levels too high, so such a compound's gap is typically 0.6 to 1.1 eV too narrow, and can close."], "structure": {"cell": {"a": 4.332, "c": 7.12}, "sites": [["Ag", "2d", "1/3", "2/3", 0.3885], ["Ca", "1a", 0, 0, 0], ["Se", "2d", "1/3", "2/3", 0.7746]], "relaxed_in": "r²SCAN", "starting_structure": "a calculated one, made by putting other elements into a structure from the Materials Project or the Crystallography Open Database and relaxing it with the learned potential PET-OMat"}, "values": {"gap_slope_with_pressure_meV_per_GPa": 28.6, "gap_slope_with_log_volume_eV": -1.63, "least_direct_gap_slope_with_log_volume_eV": -1.34, "hydrostatic_bulk_modulus_GPa": 57.1}, "ground_state": {"method": "r²SCAN", "program": "dft", "energy_above_hull_meV_per_atom": 14, "band_gap_eV": 1.04, "magnetic_order": "none"}, "notes_on_the_results": {"notes": ["With 2% less and more volume (steps of 0.02 in ln V), and the shape and atoms relaxed, the pressure changes by +1.19 and −1.09 GPa, which is a bulk modulus of 57.1 GPa. Each 1% of volume changes a by 0.32% and c by 0.35%.", "The r²SCAN gap changes by +33 meV when squeezed and by −32 meV when stretched, so dE/d ln V is −1.63 eV and dE/dP is 28.6 meV per GPa.", "The least direct gap changes by +27 meV when squeezed and by −27 meV when stretched, so its dE/d ln V is −1.34 eV and its dE/dP is 23.5 meV per GPa."]}, "run_times": {"this_property": ["r²SCAN relaxation in a fixed cell, 5 runs (5 atoms, 450 k-points): from 12 s (2 steps) to 18 s (4 steps) on 4 vCPUs (AMD EPYC), summing to 71 s.", "r²SCAN single point with band energies, 3 runs (5 atoms, 108 k-points, bands at 48 k-points): 8 to 9 s each on 4 vCPUs (AMD EPYC), summing to 25 s.", "Together these used 6.4 vCPU-minutes."]}}